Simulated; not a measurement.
{"material": "amorphous HfSiO₄", "defect": "V in place of Hf", "method": "These results are calculated by density functional theory, in the hybrid HSE06 unless a key names another functional. The film is modelled by 6 periodic cells, with no surface, which were chosen from 8 for a low energy, a wide gap and few dangling bonds. First the learned potential PET-MAD-S 1.6 quenched them from the melt at about 70 K/ps, with springs to keep hot anions from pairing. r²SCAN then aged each by keeping whichever of over 100 local disturbances lowered it, and r²SCAN+rVV10 relaxed it to zero stress. Plain r²SCAN then relaxed its atoms once more. Each site is a random Hf atom of a cell. The film only relaxes about the defect, and isn't melted or annealed with it, so an impurity that was there during growth may be bonded otherwise. Our plane-wave PAW DFT code relaxed each charge at fixed volume and spin, first in r²SCAN (500 eV) from distorted starts and from the neighbouring charges' structures, and then in HSE06 (450 eV) from the best of those, at Γ. Spin–orbit coupling and zero-point motion are left out. Charged cells have Kumagai and Oba's correction, and vertical levels that of Gake et al., both in our own code, with the film's dielectric constants from perturbation theory in r²SCAN, at Γ in one to three of its cells.", "known_error": "In our tests, mostly on vacancies, H and main-group guests in oxides and nitrides, a site's thermodynamic level in HSE06 moved by 0.05 eV in VASP at the same structures (root mean square), by 0.2 in a cell four times as large, and by 0.2 with 60% more starts, which moved a mean of six sites by 0.1. Most hardly moved, and a few by 1 eV or more. Those starts moved HSE06's vertical levels by 0.4 eV, and formation energies in both HSE06 and r²SCAN by 0.2, apart from two sites in Si₃N₄. Where we compared them, HSE06's gaps of such cells lay from about 1.5 eV under measured ones (SiO₂ and AlN) to about 1 over (Nb₂O₅), so whether a level near an edge is in a real film's gap isn't settled.", "check_against_measurements": "In HSE06, eleven vertical levels in amorphous oxides were 0.9 eV from measured absorption, photoemission and detrapping energies (root mean square), which misses our bar of 0.6, though an absorption also has the attraction that these leave out. The error in a change was 1.2 eV, against 2.1 for predicting none. HSE06's thermodynamic levels in two silicate glasses failed against redox potentials in melts: under 80% of pairs were in order, and changes were worse than predicting none. A melt compensates each charge and these cells don't, and the errors follow the defect's charge, by about 1 eV for each unit.", "definitions": "A level is the Fermi level at which two relaxed charges are equal in energy, whatever barrier lies between them. A vertical level keeps the atoms of its first charge, and has no attraction between electron and hole. Each method's edges are its own highest filled and lowest empty levels of the same cell with nothing added. They can be tail states, and they and the film's own traps can lie on the miscoordinated atoms that a fast quench leaves. U is the level at which a charge gains an electron less that at which it loses one. It is given only at sites where every carrier is on or beside the defect, and the spin on the V changes in both steps with no bond between anions made or broken, so its mean needn't be the difference of the mean levels. A carrier counts as spread if under about half of it lies in a sphere of 15 atoms' volume. So small a cell can't hold a shallow, hydrogen-like state. A state with no unpaired electron is spin-restricted. Each method has its own state of each charge, which is the lowest that it found, except that one with a spread carrier has to be 0.7 eV lower to count, and one with a carrier trapped elsewhere 0.5 eV. Charges that weren't tried can be lower, as the film itself can trap further carriers. A bond is any contact within 0.45 Å of the covalent radii's sum that no third atom bridges at over 80°. Formation energies have the Fermi level at the method's own valence edge, and exchange atoms with bcc V and hcp Hf. They leave out what the glass itself gained, where undoing the defect shows a gain. If the V held all the change, its formal valence would be the charge plus 4. An atom's spin or share is that in its Voronoi cell.", "charges_tried": ["+1", "0", "−1", "−2"], "site": "5 of 6", "place_angstrom": [10.35, 4.05, 7.98], "bonds_of_the_Hf_that_was_there_in_r2scan": "O at 1.94, O at 1.98, O at 2.08, O at 2.13, O at 2.15, O at 2.29 Å", "the_host_cells_atoms_by_number_of_bonds_in_r2scan": {"Hf": {"5": 5, "6": 9, "7": 4}, "O": {"2": 40, "3": 29, "4": 3}, "Si": {"4": 18}}, "structure_before_relaxing_made_from_the_r2scan_host": {"lattice_angstrom": [[11.917, 0.089, -0.048], [0.1, 10.959, -0.023], [-0.044, -0.022, 11.707]], "positions_angstrom": {"Hf1": [8.77, 1.28, 11.3], "Hf2": [3.52, 7.93, 1.06], "Hf3": [5.63, 10.28, 0.23], "Hf4": [7.26, 10.35, 9.0], "Hf5": [11.68, 1.98, 4.82], "Hf6": [3.83, 9.63, 4.35], "Hf7": [6.43, 8.06, 6.2], "Hf8": [4.87, 8.41, 9.19], "Hf9": [7.52, 6.52, 8.94], "Hf10": [10.15, 3.34, 2.2], "Hf11": [7.11, 8.44, 2.9], "Hf12": [7.24, 3.29, 9.19], "Hf13": [11.33, 5.19, 5.19], "Hf14": [0.29, 3.2, 10.49], "Hf15": [1.76, 10.79, 9.39], "Hf16": [8.92, 8.49, 11.28], "Hf17": [0.06, 0.48, 0.44], "O18": [3.36, 3.97, 8.41], "O19": [3.06, 6.53, 9.05], "O20": [10.43, 0.71, 10.25], "O21": [10.52, 1.32, 3.08], "O22": [12.01, 10.23, 8.63], "O23": [5.75, 6.94, 8.07], "O24": [9.33, 9.65, 9.22], "O25": [10.73, 4.71, 10.14], "O26": [1.11, 6.04, 4.98], "O27": [8.04, 8.33, 4.79], "O28": [8.25, 10.84, 2.82], "O29": [1.53, 7.56, 7.08], "O30": [10.36, 8.79, 5.96], "O31": [9.82, 6.41, 4.9], "O32": [5.85, 2.89, 10.71], "O33": [8.52, 4.91, 8.46], "O34": [10.9, 3.3, 6.06], "O35": [6.68, 6.6, 2.67], "O36": [0.69, 7.6, 9.62], "O37": [2.1, 0.93, 7.92], "O38": [6.04, 6.36, 5.38], "O39": [10.88, 8.17, 11.49], "O40": [10.05, 0.55, 7.5], "O41": [5.52, 9.01, 1.8], "O42": [1.62, 1.9, 5.44], "O43": [7.21, 8.32, 9.88], "O44": [6.12, 0.85, 1.35], "O45": [4.07, 4.96, 10.86], "O46": [11.17, 2.48, 0.46], "O47": [8.79, 6.39, 10.75], "O48": [5.72, 9.12, 4.58], "O49": [7.51, 0.25, 7.24], "O50": [1.34, 0.48, 1.91], "O51": [11.59, 3.72, 3.56], "O52": [8.39, 8.41, 1.4], "O53": [8.7, 1.75, 5.4], "O54": [8.72, 2.66, 7.79], "O55": [5.89, 9.38, 7.68], "O56": [8.45, 2.06, 1.49], "O57": [3.17, 10.62, 5.87], "O58": [5.26, 4.59, 3.55], "O59": [1.71, 7.49, 0.34], "O60": [3.64, 10.64, 0.53], "O61": [10.53, 9.63, 3.43], "O62": [11.61, 11.06, 5.31], "O63": [3.98, 2.03, 6.62], "O64": [7.8, 10.4, 11.31], "O65": [11.17, 5.58, 7.12], "O66": [5.84, 3.29, 7.88], "O67": [8.3, 7.44, 7.07], "O68": [1.64, 4.57, 10.28], "O69": [4.63, 8.21, 11.17], "O70": [11.74, 2.81, 8.69], "O71": [3.7, 0.37, 3.22], "O72": [0.91, 9.76, 11.18], "O73": [3.19, 7.84, 5.03], "O74": [5.96, 4.7, 0.99], "O75": [5.39, 10.35, 9.91], "O76": [4.39, 4.5, 6.05], "O77": [10.21, 10.81, 1.0], "O78": [7.63, 1.3, 9.68], "O79": [8.87, 3.71, 3.67], "O80": [2.84, 9.01, 8.9], "O81": [6.82, 2.05, 3.62], "O82": [2.78, 9.19, 2.49], "O83": [6.51, 5.19, 10.09], "O84": [8.66, 3.46, 10.85], "O85": [9.91, 4.9, 1.0], "O86": [6.94, 3.88, 5.46], "O87": [0.75, 8.63, 4.77], "O88": [1.23, 1.33, 10.74], "O89": [4.13, 6.35, 1.94], "Si90": [8.7, 1.27, 6.96], "Si91": [7.29, 1.24, 2.34], "Si92": [7.84, 2.89, 4.58], "Si93": [0.51, 8.15, 11.15], "Si94": [2.66, 1.13, 6.41], "Si95": [5.55, 4.38, 11.16], "Si96": [5.65, 4.84, 5.11], "Si97": [10.5, 10.73, 8.84], "Si98": [9.23, 7.66, 5.71], "Si99": [9.9, 10.86, 2.62], "Si100": [9.46, 4.92, 11.15], "Si101": [11.31, 9.56, 4.89], "Si102": [1.93, 7.63, 8.61], "Si103": [4.38, 3.44, 7.26], "Si104": [5.5, 5.56, 2.29], "Si105": [2.92, 10.8, 1.99], "Si106": [3.04, 4.97, 9.63], "Si107": [1.69, 7.47, 5.45], "V108": [10.35, 4.05, 7.98]}}, "gap_in_hse06_ev": 5.92, "gap_in_r2scan_ev": 4.71, "levels": [{"charges": "+1/0", "above_valence_edge_in_hse06_ev": 2.33, "below_conduction_edge_in_hse06_ev": 3.59, "above_valence_edge_in_r2scan_ev": 1.95}, {"charges": "0/−1", "above_valence_edge_in_hse06_ev": 3.9, "below_conduction_edge_in_hse06_ev": 2.02, "above_valence_edge_in_r2scan_ev": 3.3}, {"charges": "−1/−2", "above_valence_edge_in_hse06_ev": 5.9, "below_conduction_edge_in_hse06_ev": 0.02, "above_valence_edge_in_r2scan_ev": 5.04}], "vertical_levels": [{"from_charge": "+1", "to_charge": "0", "above_valence_edge_in_hse06_ev": 3.59, "below_conduction_edge_in_hse06_ev": 2.33}, {"from_charge": "0", "to_charge": "+1", "above_valence_edge_in_hse06_ev": 1.15, "below_conduction_edge_in_hse06_ev": 4.77}, {"from_charge": "0", "to_charge": "−1", "above_valence_edge_in_hse06_ev": 5.21, "below_conduction_edge_in_hse06_ev": 0.71}, {"from_charge": "−1", "to_charge": "0", "above_valence_edge_in_hse06_ev": 2.61, "below_conduction_edge_in_hse06_ev": 3.31}, {"from_charge": "−2", "to_charge": "−1", "above_valence_edge_in_hse06_ev": 4.38, "below_conduction_edge_in_hse06_ev": 1.54}], "u_by_charge_in_hse06_ev": {"0": 1.58, "−1": 1.99}, "states_in_hse06": [{"charge": "+1", "unpaired_electrons": 0, "lowest_of_the_charges_tried_at_fermi_levels": "below 2.33 eV", "formation_energy_in_r2scan_ev": 1.28, "correction_included_in_hse06_ev": 0.03, "bonds_of_the_added_V": "O at 1.66, O at 1.66, O at 1.82, O at 1.89, O at 1.97 Å", "unpaired_electrons_tried_in_either_method": [0], "starts": {"HSE06": 1, "r²SCAN": 7}, "largest_force_ev_per_angstrom": 0.03, "relaxed_positions_of_atoms_that_moved_over_0.15_angstrom": {"Hf14": [0.17, 3.37, 10.57], "O25": [10.97, 5.01, 10.85], "O26": [1.08, 5.97, 5.13], "O33": [8.73, 4.88, 8.46], "O54": [8.66, 2.74, 7.6], "O65": [10.93, 5.41, 7.2], "O70": [11.14, 3.24, 8.78], "O85": [9.51, 4.92, 1.24], "O88": [1.1, 1.42, 10.62], "Si100": [9.44, 4.99, 11.34], "V108": [10.15, 4.03, 7.7]}}, {"charge": "0", "unpaired_electrons": 1, "carriers": "on or beside the defect", "lowest_of_the_charges_tried_at_fermi_levels": "above 2.33 eV and below 3.90 eV", "formation_energy_in_r2scan_ev": 3.23, "bonds_of_the_added_V": "O at 1.70, O at 1.78, O at 1.94, O at 1.95, O at 1.96 Å", "atoms_with_most_spin": [{"atom": "V108", "spin": 0.95}], "unpaired_electrons_tried_in_either_method": [1], "starts": {"HSE06": 1, "r²SCAN": 8}, "largest_force_ev_per_angstrom": 0.037, "relaxed_positions_of_atoms_that_moved_over_0.15_angstrom": {"Hf14": [0.17, 3.35, 10.54], "O25": [10.98, 5.0, 10.84], "O32": [6.0, 2.88, 10.74], "O33": [8.68, 4.88, 8.48], "O54": [8.63, 2.7, 7.6], "O65": [10.83, 5.44, 7.06], "O70": [11.23, 3.14, 8.77], "O85": [9.52, 4.92, 1.24], "O88": [1.12, 1.4, 10.64], "Si100": [9.45, 4.99, 11.33], "V108": [10.17, 3.91, 7.68]}}, {"charge": "−1", "unpaired_electrons": 2, "carriers": "on or beside the defect", "lowest_of_the_charges_tried_at_fermi_levels": "above 3.90 eV and below 5.90 eV", "formation_energy_in_r2scan_ev": 6.53, "correction_included_in_hse06_ev": 0.34, "bonds_of_the_added_V": "O at 1.84, O at 1.84, O at 1.98, O at 2.01, O at 2.07 Å", "atoms_with_most_spin": [{"atom": "V108", "spin": 1.8}], "unpaired_electrons_tried_in_either_method": [0, 2], "starts": {"HSE06": 2, "r²SCAN": 14}, "largest_force_ev_per_angstrom": 0.017, "relaxed_positions_of_atoms_that_moved_over_0.15_angstrom": {"Hf5": [11.84, 1.97, 4.72], "Hf14": [0.15, 3.32, 10.44], "O25": [10.95, 4.98, 10.77], "O34": [11.07, 3.21, 5.97], "O42": [1.78, 1.85, 5.36], "O54": [8.61, 2.72, 7.62], "O65": [10.9, 5.51, 7.01], "O70": [11.34, 3.03, 8.72], "O85": [9.56, 4.93, 1.23], "Si100": [9.46, 5.0, 11.33], "V108": [10.15, 3.96, 7.67]}}, {"charge": "−2", "unpaired_electrons": 3, "carriers": "on or beside the defect", "lowest_of_the_charges_tried_at_fermi_levels": "above 5.90 eV", "formation_energy_in_r2scan_ev": 11.57, "correction_included_in_hse06_ev": 1.09, "bonds_of_the_added_V": "O at 1.98, O at 2.03, O at 2.06, O at 2.08, O at 2.11 Å", "atoms_with_most_spin": [{"atom": "V108", "spin": 2.6}], "other_minima": [{"uncorrected_energy_over_this_in_hse06_ev": -0.11, "unpaired_electrons": 1, "carriers": "some trapped elsewhere in the film"}, {"uncorrected_energy_over_this_in_hse06_ev": -0.11, "unpaired_electrons": 3, "carriers": "some trapped elsewhere in the film"}], "unpaired_electrons_tried_in_either_method": [1, 3], "starts": {"HSE06": 3, "r²SCAN": 17}, "largest_force_ev_per_angstrom": 0.018, "relaxed_positions_of_atoms_that_moved_over_0.15_angstrom": {"Hf1": [8.87, 1.4, 11.3], "Hf5": [11.88, 1.98, 4.68], "Hf13": [11.47, 5.16, 5.38], "Hf14": [0.13, 3.32, 10.4], "O25": [10.94, 4.98, 10.79], "O31": [9.9, 6.36, 5.02], "O34": [11.11, 3.18, 5.94], "O42": [1.82, 1.86, 5.35], "O46": [10.96, 2.4, 0.42], "O51": [11.69, 3.65, 3.41], "O53": [8.59, 1.63, 5.38], "O54": [8.5, 2.66, 7.66], "O57": [3.35, 10.63, 5.88], "O63": [4.11, 2.01, 6.7], "O65": [11.41, 5.52, 7.19], "O66": [5.83, 3.48, 7.96], "O70": [11.33, 2.93, 8.75], "O85": [9.54, 4.93, 1.25], "Si100": [9.45, 5.0, 11.35], "V108": [10.1, 3.99, 7.61]}}]}